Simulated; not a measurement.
{"formula": "Bi4O4Se3", "space_group": "Amm2", "property": "vacancy", "of": {"defect": "Bi vacancy", "charge": 0}, "method": {"name": "r²SCAN supercell, relaxed in a fixed cell", "program": "dft", "known_error": "In 25 pure metals the vacancy's energy was 0.3 eV from the measured one on average and up to 1.1 eV off, and five vacancies other than O's in compounds with a gap were 0.2 to 1.1 eV too low; no alloy or metallic compound was checked, and of magnetic compounds only two oxides, whose O vacancies were 0.3 and 0.9 eV too high."}, "notes": ["Only the neutral defect was calculated, though in a crystal with a gap a charged one may cost less.", "An element's sites are numbered in the order in which the structure lists them.", "The values leave out spin–orbit coupling.", "The remaining notes are on the crystal's structure and ground state.", "The ground state's two gaps alone don't show whether spin–orbit coupling has inverted the bands.", "Without spin–orbit coupling, the gap in r²SCAN of a compound of Pb, Bi or Po can be far wider than the real one, as it is in PbTe and Bi₂Te₃.", "With spin–orbit coupling a gap in r²SCAN is usually too narrow, unless the bands are inverted, so it needn't be nearer the real one than the gap without."], "values": {"formation_energy_with_its_atom_put_in_its_element_eV": null, "element_as": null, "change_of_net_moment_muB": null}, "structure": {"cell": {"a": 8.379, "b": 3.923, "c": 13.282}, "sites": [["Bi", "2a", 0, 0, 0], ["Bi", "2b", 0.5, 0, 0.0165], ["Bi", "4c", 0.2324, 0, 0.6879], ["O", "2a", 0, 0, 0.5824], ["O", "2b", 0.5, 0, 0.612], ["O", "4c", 0.2402, 0, 0.0848], ["Se", "2a", 0, 0, 0.2969], ["Se", "4c", 0.3542, 0, 0.3516]], "relaxed_in": "r²SCAN", "starting_structure": "a calculated one, made by putting other elements into a structure from the Materials Project or the Crystallography Open Database and relaxing it with the learned potential PET-OMat"}, "ground_state": {"method": "r²SCAN", "program": "dft", "energy_above_hull_meV_per_atom": 49, "magnetic_order": "none"}, "notes_on_the_results": {"notes": ["Its energy isn't settled. Of the 38 atoms over 5.0 Å away, it moves 5 by more than the 0.5 Å that is allowed. The largest such move is Se's 1.16 Å, so the supercell may be too small for it, or the crystal unstable. The crystal itself has a lower form, into which the defect lets it relax. With the atom put back, the supercell of 66 atoms relaxes to 5 meV per atom under the crystal, or 0.31 eV in all. There Se has moved furthest, by 1.21 Å, and to within 0.1 Å the space group is Cm. In a supercell of 66 atoms that repeats every 11.8 Å, the calculation gave 2.05 eV for the vacancy on Bi3, against rhombohedral Bi (space group R-3m). That is after 0.17 eV was taken off, by an estimate, for electrons or holes that crowd the bands. The vacancy is set against the supercell relaxed without it, which lies 0.31 eV under the undistorted crystal. A lone vacancy's energy in this crystal may be very different, so nothing here counts as a value. A learned potential (PET-OMat) gave DFT its first guess. 16 further starting structures for DFT had a new bond between two of the vacancy's anions, or one anion moved into the empty site. One of the second kind gave the lowest form. Its lead over the other forms may include the crystal's own gain."]}, "run_times": {"this_property": ["The learned potential PET-OMat, relaxations of a supercell with a vacancy (65 atoms, 3 defect positions): 85 s on 16 vCPUs (AMD EPYC).", "r²SCAN relaxation in a fixed cell, 20 runs (2×2×2 k-mesh): from 43 s (65 atoms, 11 steps) to 6.0 min (65 atoms, 27 steps) on 16 vCPUs, summing to 48 min.", "r²SCAN relaxation in a fixed cell (65 atoms, 2×2×2 k-mesh, 15 steps): 7 s on one H100 GPU.", "r²SCAN relaxation in a fixed cell, 6 runs (65 atoms, 2×2×2 k-mesh): from 97 s (9 steps) to 10 min (36 steps) on 4 vCPUs (Intel Xeon), summing to 28 min.", "r²SCAN single point, 18 runs: from 22 s (65 atoms, 2×2×2 k-mesh, spin-polarised) to 3.4 min (66 atoms, 45 k-points) on 16 vCPUs, summing to 23 min.", "r²SCAN single point, 28 runs: from 32 s (11 atoms, 270 k-points) to 5.0 min (65 atoms, 2×2×2 k-mesh, spin-polarised) on 4 vCPUs, summing to 66 min.", "r²SCAN single point, 6 runs (65 atoms, 2×2×2 k-mesh, spin-polarised): 5 s each on one H100 GPU, summing to 29 s.", "r²SCAN single point (11 atoms, 48 k-points): 12 s on 4 vCPUs (AMD EPYC).", "Together these used 26 vCPU-hours and 37 s of an H100.", "Its runs, timed or not, include those on the perfect crystal, but not any shared ones behind its element's energy."]}}